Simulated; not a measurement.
{"conductor": "Re (hcp)", "space_group": "P6_3/mmc (194)", "shape": "a free-standing (10-11) film with both faces ending in Re that, as cut, lies 0.35 Å above the next layer", "atoms_in_the_bare_cut's_repeat": "Re10", "nominal_thickness_nm_at_r²SCAN's_lattice": 1.05, "series": ["The (10-11) films of Re (hcp) with both faces ending in Re that, as cut, lies 0.35 Å above the next layer", "Conductors' bare films of about 1.15 nm in thickness"], "about": "The ballistic conductance counts the channels that are open along the current, with the atoms at rest. It's the most that this perfect periodic structure could pass, with ideal contacts, and isn't a resistivity: a real line conducts far less once it's longer than a mean free path, and roughness can scatter its surface's states most.", "method": "Plane-wave PAW DFT in VASP, in r²SCAN, PBEsol, RPBE and PBEsol+SOC, at 450 eV, with the datasets Re, about 15 Å of vacuum and no dipole correction. The structure is r²SCAN's, and in PBEsol and RPBE it's scaled evenly to that method's own bulk volume, without being relaxed again. PBEsol+SOC adds spin–orbit coupling to PBEsol's converged potential, without further self-consistency. The self-consistent run, which gives the work function, has a Gaussian smearing of 0.06 eV, and k-points that span 60 Å or more. In its fixed potential we took the bands and their slopes at 1418 k-points in r²SCAN, on a mesh that is 3 times as fine near the Fermi level. Our own script then continued each level linearly across its cell of that mesh, found the chemical potential at 300 K, and averaged the number of open channels over the electrons' energies. The bulk's values are calculated likewise, along the same direction. The nominal thickness is that of a layer that holds the conductor's atoms at the bulk's mean volume for an atom. The excess energy is at 0 K, over as much of the bulk crystal as its atoms make. 1 fΩ m² is 10⁻¹⁵ Ω m², and one quantum is 77.5 µS.", "structure_found_by": "It's a flat cut through the crystal. It keeps r²SCAN's bulk lattice along its plane, in the shortest repeat. PBEsol relaxed all its atoms, both as cut and from a shaken start with no symmetry. The shaken one ended no lower, to within 5 meV, so r²SCAN then relaxed the other. Longer repeats and other packings weren't searched, so it needn't be the lowest form, and a real film might reconstruct or break up. r²SCAN's relaxation has 0.1 eV of smearing, and k-points that span 40 Å or more. With those it also tried a start with parallel moments and one with mixed signs. No moment of 0.1 μB stayed that lowers the cell by 3 meV, so the final runs start with no spin.", "tests": "Our sums gave free electrons' exact conductance within 1% in one, two and three dimensions, but they can miscount at a node or a small gap, usually upwards, unless the mesh there is very fine. Several metals' bulk conductances are within about 1% of those that a second code, our DFT code, gave by another method, and CoSi's and CuAl2's within 3%. A finer mesh moved most tested bulks' by at most about 1%. In seven films, of Cu, Ru, Mo, NiAl, MoP, CoSi and NbAs, a cutoff of 600 eV, 5 Å more vacuum, denser k-points or a finer mesh for the bands moved r²SCAN's conductance by at most 1.1%, its excess energy by 0.4% and its work function by 0.03 eV (0.7%). ", "lab_check": "The conductance hasn't been checked against measurements. The work functions missed our check, on 24 clean faces of ten elements, in films of 1.5 nm or more, against Derry, Kern and Worth's recommended values (as arXiv:1902.07811 quotes them). On average r²SCAN's were 0.28 eV (5.9%) off, PBEsol's 0.20 eV (4.2%) and RPBE's 0.41 eV (8.7%), mostly too low, where our mark was 5%. Their changes between faces were 38 to 43% off, against a mark of 35%, though about 89% had the right sign.", "results": {"r²SCAN": {"ballistic_conductance_along": {"[1-210]": {"in_quanta_of_2e2_over_h_per_nm_of_width": 15.1, "per_area_of_the_cross_section_per_fOhm_m2": 1.11, "the_bulk's_per_fOhm_m2": 1.11, "over_the_bulk's": 1.0, "quanta_with_the_chemical_potential_shifted_by_eV": {"-0.2": 16.0, "-0.1": 15.5, "+0.1": 15.1, "+0.2": 16.6}, "conductivity_over_the_bulk's_if_all_states_had_one_lifetime": 0.792}, "[11-2-3]": {"in_quanta_of_2e2_over_h_per_nm_of_width": 8.66, "per_area_of_the_cross_section_per_fOhm_m2": 0.637, "the_bulk's_per_fOhm_m2": 1.4, "over_the_bulk's": 0.456, "quanta_with_the_chemical_potential_shifted_by_eV": {"-0.2": 11.8, "-0.1": 9.93, "+0.1": 8.82, "+0.2": 11.0}, "conductivity_over_the_bulk's_if_all_states_had_one_lifetime": 0.195}}, "density_of_states_at_the_chemical_potential_per_eV_and_atom_of_the_conductor": 0.826, "the_bulk's_density_of_states": 0.708, "work_function_eV": 4.99, "excess_energy_eV_per_atom": 0.615, "excess_energy_per_nominal_surface_J_m2": 3.53}, "PBEsol": {"lengths_scaled_by": 0.9967, "ballistic_conductance_along": {"[1-210]": {"in_quanta_of_2e2_over_h_per_nm_of_width": 15.0, "per_area_of_the_cross_section_per_fOhm_m2": 1.11, "the_bulk's_per_fOhm_m2": 1.16, "over_the_bulk's": 0.961, "quanta_with_the_chemical_potential_shifted_by_eV": {"-0.2": 16.2, "-0.1": 16.1, "+0.1": 15.4, "+0.2": 16.7}, "conductivity_over_the_bulk's_if_all_states_had_one_lifetime": 0.759}, "[11-2-3]": {"in_quanta_of_2e2_over_h_per_nm_of_width": 8.95, "per_area_of_the_cross_section_per_fOhm_m2": 0.661, "the_bulk's_per_fOhm_m2": 1.43, "over_the_bulk's": 0.464, "quanta_with_the_chemical_potential_shifted_by_eV": {"-0.2": 11.8, "-0.1": 10.7, "+0.1": 8.92, "+0.2": 11.3}, "conductivity_over_the_bulk's_if_all_states_had_one_lifetime": 0.203}}, "density_of_states_at_the_chemical_potential_per_eV_and_atom_of_the_conductor": 0.865, "the_bulk's_density_of_states": 0.742, "work_function_eV": 5.06, "excess_energy_eV_per_atom": 0.639, "excess_energy_per_nominal_surface_J_m2": 3.69}, "RPBE": {"lengths_scaled_by": 1.0086, "ballistic_conductance_along": {"[1-210]": {"in_quanta_of_2e2_over_h_per_nm_of_width": 14.9, "per_area_of_the_cross_section_per_fOhm_m2": 1.09, "the_bulk's_per_fOhm_m2": 1.1, "over_the_bulk's": 0.99, "quanta_with_the_chemical_potential_shifted_by_eV": {"-0.2": 15.8, "-0.1": 15.7, "+0.1": 15.3, "+0.2": 16.5}, "conductivity_over_the_bulk's_if_all_states_had_one_lifetime": 0.775}, "[11-2-3]": {"in_quanta_of_2e2_over_h_per_nm_of_width": 8.79, "per_area_of_the_cross_section_per_fOhm_m2": 0.641, "the_bulk's_per_fOhm_m2": 1.38, "over_the_bulk's": 0.465, "quanta_with_the_chemical_potential_shifted_by_eV": {"-0.2": 11.5, "-0.1": 10.3, "+0.1": 9.06, "+0.2": 11.1}, "conductivity_over_the_bulk's_if_all_states_had_one_lifetime": 0.202}}, "density_of_states_at_the_chemical_potential_per_eV_and_atom_of_the_conductor": 0.91, "the_bulk's_density_of_states": 0.775, "work_function_eV": 4.79, "excess_energy_eV_per_atom": 0.552, "excess_energy_per_nominal_surface_J_m2": 3.11}, "PBEsol+SOC": {"lengths_scaled_by": 0.9967, "ballistic_conductance_along": {"[1-210]": {"in_quanta_of_2e2_over_h_per_nm_of_width": 12.6, "per_area_of_the_cross_section_per_fOhm_m2": 0.927, "the_bulk's_per_fOhm_m2": 0.973, "over_the_bulk's": 0.953, "quanta_with_the_chemical_potential_shifted_by_eV": {"-0.2": 12.8, "-0.1": 12.7, "+0.1": 13.3, "+0.2": 14.5}, "conductivity_over_the_bulk's_if_all_states_had_one_lifetime": 0.75}, "[11-2-3]": {"in_quanta_of_2e2_over_h_per_nm_of_width": 6.81, "per_area_of_the_cross_section_per_fOhm_m2": 0.503, "the_bulk's_per_fOhm_m2": 0.987, "over_the_bulk's": 0.51, "quanta_with_the_chemical_potential_shifted_by_eV": {"-0.2": 8.95, "-0.1": 7.66, "+0.1": 7.86, "+0.2": 9.25}, "conductivity_over_the_bulk's_if_all_states_had_one_lifetime": 0.2}}, "density_of_states_at_the_chemical_potential_per_eV_and_atom_of_the_conductor": 0.834, "the_bulk's_density_of_states": 0.667}}, "agreement_on_the_conductance_per_area": {"[1-210]": {"range_across_methods_as_percent_of_their_mean": 17, "it_is": "within 3% of the bulk's in at least one method"}, "[11-2-3]": {"range_across_methods_as_percent_of_their_mean": 26, "it_is": "below the bulk's in every method"}}, "inside_the_film": {"about": "In r²SCAN. The shares of the conductance along [1-210] weigh each state by its projections on the atoms' spheres, which favour d orbitals.", "layers": 10, "spacings_of_the_top_layers_in_the_bulk_and_here_A": [[0.351, 0.312], [1.755, 1.754], [0.351, 0.251]], "percent_of_the_conductance_by_layer_from_the_top": [["Re", 14.2], ["Re", 14.7], ["Re", 6.9], ["Re", 6.7], ["Re", 7.5], ["Re", 7.5], ["Re", 6.7], ["Re", 6.9], ["Re", 14.7], ["Re", 14.2]]}, "structure_in_r²SCAN": {"repeat_A": [[2.7583, 0.0, 0.0], [1.3791, 5.0611, 0.0]], "currents'_directions": {"[1-210]": [1.0, 0.0, 0.0], "[11-2-3]": [0.263, -0.965, 0.0]}, "atoms_A": [["Re", 2.758, 4.781, 7.589], ["Re", 4.137, 7.181, 7.902], ["Re", 4.137, 3.618, 9.656], ["Re", 2.758, 5.924, 9.907], ["Re", 4.137, 7.539, 11.734], ["Re", 4.137, 4.838, 12.066], ["Re", 2.758, 6.453, 13.893], ["Re", 2.758, 3.698, 14.144], ["Re", 4.137, 5.196, 15.898], ["Re", 1.379, 2.535, 16.211]]}, "run_times": ["r²SCAN relaxation of a bulk crystal, in VASP, 2 runs (2 atoms): 23 to 32 s each on 16 vCPUs (AMD EPYC).", "r²SCAN bands of a bulk crystal, in VASP (2 atoms): 216 s on 16 vCPUs (AMD EPYC).", "PBEsol relaxation of a bulk crystal, in VASP, 2 runs (2 atoms): 10 to 29 s each on 16 vCPUs (AMD EPYC).", "PBEsol bands of a bulk crystal, in VASP (2 atoms): 91 s on 16 vCPUs (Intel Xeon).", "RPBE relaxation of a bulk crystal, in VASP, 2 runs (2 atoms): 10 to 31 s each on 16 vCPUs (AMD EPYC, Intel Xeon).", "RPBE bands of a bulk crystal, in VASP (2 atoms): 67 s on 16 vCPUs (AMD EPYC).", "PBEsol bands with spin–orbit coupling of a bulk crystal, in VASP (2 atoms): 320 s on 16 vCPUs (Intel Xeon).", "PBEsol relaxation of a film, in VASP, 2 runs (10 atoms): 299 to 742 s each on 16 vCPUs (AMD EPYC, Intel Xeon).", "r²SCAN relaxation of a film, in VASP (10 atoms): 658 s on 16 vCPUs (AMD EPYC).", "r²SCAN single point of a film, in VASP, 2 runs (10 atoms): 657 to 904 s each on 16 vCPUs (AMD EPYC, Intel Xeon).", "r²SCAN bands of a film, in VASP (10 atoms): 10,169 s on 16 vCPUs (Intel Xeon).", "r²SCAN single point of a bulk crystal, in VASP (2 atoms): 334 s on 16 vCPUs (AMD EPYC).", "PBEsol bands of a film, in VASP (10 atoms): 7,902 s on 16 vCPUs (Intel Xeon).", "PBEsol single point of a bulk crystal, in VASP (2 atoms): 281 s on 16 vCPUs (AMD EPYC).", "RPBE bands of a film, in VASP (10 atoms): 4,864 s on 16 vCPUs (AMD EPYC).", "RPBE single point of a bulk crystal, in VASP (2 atoms): 279 s on 16 vCPUs (Intel Xeon).", "PBEsol bands with spin–orbit coupling of a film, in VASP (10 atoms): 29,114 s on 16 vCPUs (AMD EPYC)."]}